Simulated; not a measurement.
{"material": "amorphous SiO₂/largely crystalline HfO₂ with an oxide layer of 75% W and 25% Yb", "family": "dipole layers between amorphous silica and largely crystalline hafnia", "design": {"dopant": "W", "codopant": "Yb", "share": 25}, "added_cations_1e14_per_cm2": {"W": 5.44, "Yb": 1.81}, "method": "Learned potentials made this structure. NEP89 quenched the two films, and PET-MAD relaxed them, and then, with every mass set to 25 u, melted the middle of the stack at 5000 K, held it at 3200 K for 4.5 ps, cooled it to 1400 K in 9 ps and then to 100 K, and relaxed it. r²SCAN in VASP at 420 eV (PAW, Γ point, dipole correction) then relaxed it for up to 12 steps, towards 0.12 eV/Å. Atoms tagged 0 stayed where the potentials put them, and those tagged 2 moved as one body. A threshold shift is the vacuum step of a blank, which is the same stack with a layer of HfO₂, less this stack's. The learned potential is poor for open 4f shells, so it melted Lu in place of Yb, and only the DFT relaxation tells the two apart. There Yb is trivalent, with its 4f electrons held in the core, so their levels are left out of the gap. Our DFT code has no PAW file of Eu, Gd or Yb with 4f in the core, so VASP calculated these cells. The undoped ones are our DFT code's.", "check_against_measurements": "This method missed its check: for six elements, differences between mean shifts were 0.32 V off, where 0.25 was allowed and predicting no change gives 0.44. That supports a large change's direction, and not its size. The other quantities are unchecked. No measured shift was compared for W. No measured shift was compared for Yb.", "limits": "There is no silicon channel, gate metal or fixed charge, and the layer was put at the interface by hand. The potentials have no explicit long-range electrostatics. PET-MAD's energies favour large dipoles more than r²SCAN's do, so it probably exaggerates differences between layers. The slab's free faces can set its gap. The melt's height is fixed by an assumed volume for each oxide, which the added thickness mostly repeats.", "note": "This is one small glass. Its step scatters from glass to glass by 0.6 to 1.2 V, depending on the layer, so only the mean of many is a prediction. A state's shares are of its weight inside VASP's PAW spheres, and another division would give other shares.", "zero_of_the_shifts": "The blank only adds HfO₂ to HfO₂, which should shift nothing, yet its vacuum step lies 0.26 ± 0.05 V from that of the stack with no layer, for an unknown cause. So the zero of these shifts is unsure by about that much, and those from the blank were mostly more negative than the measured ones. This layer's mean shift is negative from the blank and positive from the stack with no layer, so the calculation doesn't show which way it moves a threshold.", "threshold_shift_of_all_cells_V": {"mean": -0.183, "standard_error": 0.09, "cells": 126, "mean_from_the_stack_with_no_layer": 0.083}, "r2SCAN": {"vacuum_step_hafnia_less_silica_eV": -2.033, "slab_gap_eV": 2.852, "highest_filled_state_shares": {"O": 0.95, "Si": 0.0, "Hf": 0.02, "W": 0.01, "Yb": 0.01}, "lowest_empty_state_shares": {"O": 0.2, "Si": 0.0, "Hf": 0.04, "W": 0.75, "Yb": 0.01}, "threshold_shift_V": 0.109, "largest_force_left_eV_per_angstrom": 0.143, "dopants": {"W": {"effective_coordination_number": 4.75, "oxygen_bond_angstrom": 1.855, "share_of_its_oxygens_on_Si": 0.19, "share_of_its_oxygens_on_Hf": 0.42}, "Yb": {"effective_coordination_number": 5.23, "oxygen_bond_angstrom": 2.196, "share_of_its_oxygens_on_Si": 0.1, "share_of_its_oxygens_on_Hf": 0.4}}, "Si_O_Si_bridges": 45, "oxygens_on_one_Si": 6, "O_O_bonds": 0}, "structure_from_the_learned_potentials": {"cell_angstrom": [10.5, 10.5, 30.0], "elements": "O O O O O Si O Si O O O O Si O Si O Si O Si O O O O Si O Si Si Si O Si O O O Si O Si Si O Si Si O O Si O O Si O Si O O O O O O O Si Si O O O O Si O O O O O O Si O O Si O O O O Hf O Hf Hf Hf Hf O O O O O O O Hf O O O O O O Hf O Hf Hf O O O O O O Hf O O O O Hf O Hf O O O Hf O Hf O O O O Hf O O O O O Hf Hf Hf O O Hf Hf O O Hf O Hf Hf Hf W O O O W W O O Yb O O O O O W O O O O Yb O W O O O W O O O", "tags": "11101000101010011001111111101001000111111101001000110011101000000100001011211122222121222121112122121111212211212121222222112212221211111211211211111111111111111111111111111", "positions_angstrom": [[4.124, 1.801, 10.077], [2.629, 7.838, 9.836], [5.66, 5.793, 11.277], [7.817, 4.798, 7.807], [10.266, 4.025, 12.0], [1.522, 1.25, 6.057], [5.402, 3.393, 7.55], [4.64, 0.647, 6.188], [6.043, 10.406, 12.486], [2.52, 8.545, 5.237], [4.025, 4.658, 9.586], [1.077, 5.396, 6.537], [4.422, 0.433, 9.249], [9.558, 6.74, 7.769], [8.636, 4.002, 6.651], [9.609, 0.832, 9.057], [2.845, 7.676, 11.451], [3.071, 0.876, 5.943], [10.462, 2.067, 8.41], [4.022, 8.59, 12.155], [1.612, 8.284, 12.308], [7.52, 6.695, 9.534], [3.54, 0.789, 12.369], [9.584, 5.344, 11.372], [10.033, 1.407, 11.566], [0.023, 8.196, 12.051], [6.558, 9.716, 11.146], [1.106, 8.886, 5.954], [8.116, 5.753, 11.944], [4.436, 5.568, 5.555], [0.708, 10.421, 5.494], [0.54, 2.911, 9.649], [4.964, 9.688, 5.554], [10.241, 6.297, 6.349], [1.336, 2.779, 5.451], [9.291, 7.96, 14.954], [4.262, 5.016, 11.149], [7.86, 0.028, 10.696], [3.495, 2.185, 11.541], [9.43, 0.258, 10.573], [3.144, 6.087, 11.671], [9.48, 5.0, 9.796], [2.011, 4.146, 6.083], [10.126, 9.333, 10.958], [1.316, 8.785, 7.581], [4.153, 4.334, 8.035], [1.946, 2.593, 11.718], [5.995, 3.208, 6.026], [0.04, 7.7, 5.571], [4.352, 5.691, 7.176], [10.435, 6.699, 11.447], [9.649, 8.298, 13.402], [7.597, 3.036, 5.92], [9.241, 5.176, 5.682], [2.968, 10.241, 9.083], [0.428, 2.73, 11.252], [7.019, 6.612, 11.082], [9.753, 3.099, 7.392], [6.88, 8.159, 11.487], [5.626, 4.54, 5.161], [3.855, 8.33, 7.476], [4.02, 8.399, 5.846], [4.667, 7.1, 5.11], [5.421, 1.825, 5.422], [1.115, 1.322, 7.602], [5.444, 9.908, 9.977], [2.792, 3.655, 7.437], [5.012, 0.698, 7.772], [2.661, 8.774, 8.498], [3.067, 4.83, 5.041], [4.253, 3.592, 11.949], [8.626, 5.834, 8.737], [7.08, 9.162, 16.974], [5.785, 8.105, 21.206], [2.319, 2.011, 24.957], [2.545, 2.546, 18.137], [4.114, 9.273, 20.807], [4.599, 2.636, 20.264], [7.568, 8.409, 24.53], [2.317, 5.822, 23.435], [0.568, 8.41, 24.533], [0.568, 3.158, 24.532], [7.568, 6.936, 23.142], [7.384, 8.078, 19.401], [0.567, 9.66, 22.948], [7.715, 2.858, 19.219], [0.569, 1.687, 23.143], [5.819, 7.264, 24.956], [0.569, 4.41, 22.95], [3.911, 4.347, 20.855], [9.316, 9.703, 24.904], [3.808, 3.489, 15.496], [2.495, 0.272, 21.392], [0.366, 6.007, 19.08], [9.317, 2.011, 24.956], [9.295, 0.397, 21.344], [4.069, 8.408, 24.534], [7.567, 1.686, 23.142], [5.855, 6.745, 19.575], [5.817, 5.822, 23.434], [0.164, 3.261, 18.86], [1.986, 8.453, 17.814], [2.124, 3.149, 20.89], [5.847, 5.273, 21.194], [2.318, 7.262, 24.959], [9.434, 3.122, 21.115], [5.817, 0.573, 23.432], [9.318, 7.262, 24.958], [0.816, 0.723, 19.556], [2.23, 5.65, 21.142], [4.066, 4.408, 22.951], [9.137, 7.065, 19.557], [7.567, 9.659, 22.946], [2.991, 1.589, 19.864], [4.066, 9.658, 22.949], [10.219, 6.855, 15.632], [2.315, 9.704, 24.907], [2.317, 0.573, 23.433], [0.568, 6.936, 23.143], [9.318, 0.574, 23.431], [5.818, 2.013, 24.957], [5.817, 4.454, 24.909], [5.778, 0.147, 21.231], [5.664, 3.534, 17.587], [7.568, 3.158, 24.533], [4.068, 1.686, 23.144], [5.033, 1.212, 14.242], [4.068, 6.935, 23.146], [7.566, 4.409, 22.949], [2.315, 4.453, 24.909], [9.445, 1.635, 19.7], [9.318, 5.823, 23.434], [7.422, 9.528, 20.852], [8.118, 0.09, 19.176], [4.563, 8.476, 16.622], [2.411, 6.94, 18.993], [3.201, 9.81, 17.073], [9.317, 4.452, 24.906], [2.084, 8.33, 20.618], [0.662, 9.669, 20.884], [5.818, 9.704, 24.906], [0.562, 4.402, 20.671], [7.754, 4.271, 20.814], [4.068, 3.158, 24.534], [5.053, 2.245, 15.648], [5.993, 6.568, 17.444], [7.737, 7.432, 15.147], [5.607, 8.819, 14.382], [7.402, 3.026, 17.307], [8.585, 9.946, 17.338], [3.291, 9.833, 14.804], [0.768, 3.316, 16.09], [4.295, 5.141, 16.887], [9.348, 9.474, 15.687], [8.703, 4.17, 16.947], [2.313, 5.762, 17.271], [4.53, 1.025, 16.836], [7.691, 5.582, 19.334], [4.412, 9.939, 13.409], [5.088, 6.224, 15.096], [6.702, 3.075, 15.436], [4.211, 7.875, 19.296], [9.511, 8.412, 20.918], [0.27, 5.313, 16.876], [9.537, 8.617, 18.136], [5.953, 7.596, 15.791], [4.113, 5.412, 19.153], [9.312, 5.643, 21.253], [1.658, 0.638, 16.559], [0.965, 2.095, 17.333], [9.787, 1.195, 17.565], [7.501, 1.262, 16.955], [3.711, 10.372, 19.067]]}, "structure_after_r2SCAN": {"cell_angstrom": [10.5, 10.5, 30.0], "elements": "O O O O O Si O Si O O O O Si O Si O Si O Si O O O O Si O Si Si Si O Si O O O Si O Si Si O Si Si O O Si O O Si O Si O O O O O O O Si Si O O O O Si O O O O O O Si O O Si O O O O Hf O Hf Hf Hf Hf O O O O O O O Hf O O O O O O Hf O Hf Hf O O O O O O Hf O O O O Hf O Hf O O O Hf O Hf O O O O Hf O O O O O Hf Hf Hf O O Hf Hf O O Hf O Hf Hf Hf W O O O W W O O Yb O O O O O W O O O O Yb O W O O O W O O O", "tags": "11101000101010011001111111101001000111111101001000110011101000000100001011211122222121222121112122121111212211212121222222112212221211111211211211111111111111111111111111111", "positions_angstrom": [[4.097, 1.806, 10.084], [2.721, 7.884, 9.872], [5.715, 5.733, 11.268], [7.817, 4.798, 7.807], [10.275, 4.057, 12.013], [1.522, 1.25, 6.057], [5.402, 3.393, 7.55], [4.64, 0.647, 6.188], [6.111, 10.523, 12.411], [2.52, 8.545, 5.237], [4.013, 4.673, 9.587], [1.077, 5.396, 6.537], [4.394, 0.448, 9.238], [9.558, 6.74, 7.769], [8.636, 4.002, 6.651], [9.622, 0.825, 9.043], [2.948, 7.741, 11.488], [3.071, 0.876, 5.943], [10.462, 2.067, 8.41], [4.113, 8.636, 12.272], [1.711, 8.376, 12.303], [7.521, 6.7, 9.535], [3.577, 0.845, 12.426], [9.619, 5.408, 11.412], [9.963, 1.438, 11.552], [0.122, 8.271, 12.08], [6.553, 9.725, 11.098], [1.106, 8.886, 5.954], [8.153, 5.837, 11.972], [4.436, 5.568, 5.555], [0.708, 10.421, 5.494], [0.507, 2.928, 9.654], [4.964, 9.688, 5.554], [10.241, 6.297, 6.349], [1.336, 2.779, 5.451], [9.588, 8.268, 15.054], [4.28, 5.033, 11.146], [7.878, -0.045, 10.603], [3.47, 2.205, 11.543], [9.439, 0.252, 10.553], [3.227, 6.151, 11.705], [9.512, 5.082, 9.833], [2.011, 4.146, 6.083], [10.185, 9.358, 10.956], [1.316, 8.785, 7.581], [4.153, 4.334, 8.035], [1.906, 2.542, 11.719], [5.995, 3.208, 6.026], [0.04, 7.7, 5.571], [4.352, 5.691, 7.176], [10.499, 6.739, 11.577], [9.841, 8.496, 13.468], [7.597, 3.036, 5.92], [9.241, 5.176, 5.682], [2.942, 10.262, 9.054], [0.391, 2.745, 11.257], [7.028, 6.626, 11.084], [9.753, 3.099, 7.392], [6.812, 8.168, 11.479], [5.626, 4.54, 5.161], [3.855, 8.33, 7.476], [4.02, 8.399, 5.846], [4.667, 7.1, 5.11], [5.421, 1.825, 5.422], [1.115, 1.322, 7.602], [5.401, 9.913, 9.972], [2.792, 3.655, 7.437], [5.012, 0.698, 7.772], [2.661, 8.774, 8.498], [3.067, 4.83, 5.041], [4.208, 3.615, 11.951], [8.626, 5.834, 8.737], [7.414, 9.468, 17.059], [6.194, 8.535, 21.256], [2.75, 2.428, 24.989], [2.976, 2.942, 18.178], [4.524, 9.679, 20.858], [5.023, 3.048, 20.316], [8.0, 8.825, 24.562], [2.748, 6.239, 23.467], [1.0, 8.826, 24.565], [1.0, 3.575, 24.564], [8.0, 7.352, 23.174], [7.794, 8.461, 19.503], [0.999, 10.077, 22.98], [8.145, 3.233, 19.244], [1.0, 2.104, 23.174], [6.251, 7.68, 24.988], [1.0, 4.827, 22.982], [4.324, 4.749, 20.904], [9.748, 10.119, 24.935], [4.199, 3.813, 15.538], [2.914, 0.713, 21.431], [0.769, 6.408, 19.178], [9.749, 2.428, 24.988], [9.746, 0.832, 21.39], [4.5, 8.825, 24.565], [7.999, 2.102, 23.174], [6.26, 7.142, 19.627], [6.249, 6.239, 23.466], [0.585, 3.699, 18.885], [2.339, 8.862, 17.989], [2.544, 3.582, 20.88], [6.27, 5.689, 21.237], [2.749, 7.678, 24.99], [9.855, 3.545, 21.132], [6.249, 0.99, 23.464], [9.75, 7.678, 24.99], [1.233, 1.15, 19.585], [2.652, 6.066, 21.197], [4.498, 4.825, 22.983], [9.552, 7.5, 19.612], [7.999, 10.076, 22.978], [3.427, 2.003, 19.896], [4.498, 10.075, 22.981], [10.537, 7.21, 15.781], [2.747, 10.12, 24.938], [2.749, 0.99, 23.465], [1.0, 7.353, 23.175], [9.75, 0.99, 23.463], [6.25, 2.429, 24.989], [6.249, 4.871, 24.94], [6.209, 0.572, 21.286], [6.124, 3.976, 17.634], [8.0, 3.574, 24.565], [4.5, 2.103, 23.175], [5.207, 1.448, 14.148], [4.499, 7.351, 23.178], [7.997, 4.826, 22.981], [2.747, 4.87, 24.941], [9.856, 2.036, 19.736], [9.75, 6.239, 23.465], [7.829, 9.937, 20.905], [8.54, 0.472, 19.248], [4.896, 8.812, 16.748], [2.818, 7.316, 19.102], [3.546, 10.148, 17.158], [9.749, 4.868, 24.938], [2.519, 8.755, 20.729], [1.092, 10.09, 20.921], [6.25, 10.12, 24.937], [0.967, 4.818, 20.72], [8.178, 4.685, 20.845], [4.5, 3.574, 24.566], [5.386, 2.481, 15.555], [6.352, 6.907, 17.538], [8.044, 7.74, 15.254], [5.864, 9.09, 14.433], [7.785, 3.345, 17.331], [8.905, 10.32, 17.37], [3.521, 10.021, 14.911], [1.182, 3.706, 16.134], [4.626, 5.444, 16.968], [9.659, 9.81, 15.721], [9.045, 4.53, 16.942], [2.682, 6.165, 17.383], [4.929, 1.336, 16.838], [8.129, 5.986, 19.388], [4.55, 10.056, 13.434], [5.389, 6.518, 15.206], [7.067, 3.243, 15.431], [4.605, 8.25, 19.397], [9.956, 8.84, 20.961], [0.659, 5.658, 16.986], [9.91, 9.006, 18.195], [6.26, 7.913, 15.88], [4.507, 5.795, 19.213], [9.72, 6.056, 21.311], [2.05, 1.011, 16.609], [1.367, 2.474, 17.39], [10.158, 1.631, 17.621], [7.85, 1.526, 17.018], [4.116, 10.772, 19.121]]}, "run_times": ["melt and quench of 2 cells with the learned potential PET-MAD, 64 runs (173 atoms): 2,274 to 6,916 s each on 4 vCPUs (AMD EPYC, Intel Xeon).", "r²SCAN relaxation in VASP, 128 runs (173 atoms): 1,358 to 14,206 s each on 16 vCPUs (AMD EPYC, Intel Xeon).", "HSE06 single point in VASP, 4 runs (173 atoms): 2,264 to 3,886 s each on 16 vCPUs (AMD EPYC, Intel Xeon)."]}